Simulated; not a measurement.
{"material": "amorphous SiO₂/largely crystalline HfO₂ with an oxide layer of 75% Ba and 25% La", "family": "dipole layers between amorphous silica and largely crystalline hafnia", "design": {"dopant": "Ba", "codopant": "La", "share": 25}, "added_cations_1e14_per_cm2": {"Ba": 5.44, "La": 1.81}, "method": "Learned potentials made this structure. NEP89 quenched the two films, and PET-MAD relaxed them, and then, with every mass set to 25 u, melted the middle of the stack at 5000 K, held it at 3200 K for 4.5 ps, cooled it to 1400 K in 9 ps and then to 100 K, and relaxed it. r²SCAN in our DFT code at 500 eV (PAW, Γ point, dipole correction) then relaxed it for up to 12 steps, towards 0.12 eV/Å. Atoms tagged 0 stayed where the potentials put them, and those tagged 2 moved as one body. The undoped stacks' and crystalline oxides' values were calculated beforehand in our DFT code, with the same PAW files. A threshold shift is the vacuum step of a blank, which is the same stack with a layer of HfO₂, less this stack's.", "check_against_measurements": {"summary": "This method missed its check against measured shifts twice. At first, against the stack with no layer, only three of La, Al, Y, Mg and Sc had the right sign, where four were asked. The blank was brought in after that, and Ti, Ta, Sr and three lanthanides were tried, the last with Y standing in for them in the melt. Differences between layers were then 0.32 V off (root mean square), where 0.25 was allowed and predicting no change gives 0.44. Against the blank, ten of the 11 shifts were too negative, and two of the three measured as positive weren't reproduced. The most negative shift was about twice the largest reported for it, and for the four new elements with negative measured shifts, differences were no better than predicting none. So the check supports a large change's direction, and not its size. Most measured doses are unknown, and two values are inferred from abstracts. The other elements, and the gap, thickness and energy, are unchecked.", "properties": {"threshold shift": {"bar": "missed, with differences between layers 0.32 V off, where 0.25 was allowed and predicting no change gives 0.44, and two of three measured positive shifts not reproduced", "least_change_taken_as_resolved": "0.75 V"}}}, "limits": "There is no silicon channel, gate metal or fixed charge, and the layer was put at the interface by hand. The potentials have no explicit long-range electrostatics. PET-MAD's energies favour large dipoles more than r²SCAN's do, so it probably exaggerates differences between layers. The slab's free faces can set its gap. The melt's height is fixed by an assumed volume for each oxide, which the added thickness mostly repeats.", "zero_of_the_shifts": "The blank only adds HfO₂ to HfO₂, which should shift nothing, yet its vacuum step lies 0.26 ± 0.05 V from that of the stack with no layer, for an unknown cause. So the zero of these shifts is unsure by about that much, and those from the blank were mostly more negative than the measured ones.", "cells": 128, "threshold_shift_V": {"mean": -1.266, "standard_error": 0.076}, "added_thickness_angstrom": {"mean": 3.085, "standard_error": 0.022}, "slab_gap_r2SCAN_plus_HSE06_opening_eV": {"mean": 4.743, "standard_error": 0.05}, "energy_per_cation_from_crystalline_oxide_eV": {"mean": -1.211, "standard_error": 0.03}, "single_cells_shifts_V": [0.18, -0.35, -1.85, -0.99, -0.97, -0.61, -1.62, -2.81, -1.15, -1.65, -0.59, 0.12, -0.54, -0.33, -0.61, -2.25, -1.09, -1.58, -1.69, -0.34, -1.81, -1.61, 1.49, -0.93, -1.44, 0.01, -1.83, -2.81, -1.85, -0.49, -2.86, -2.3, -1.06, -0.36, -0.31, -1.69, -1.65, -1.24, -2.35, -1.31, -0.51, -0.17, -1.77, -0.97, -1.24, -0.52, -1.4, -0.99, -0.15, -1.5, -1.0, -0.37, -1.33, -0.2, -0.72, -2.07, -0.97, -2.46, -2.04, -3.91, -1.43, -1.31, -1.16, -2.24, -1.18, -0.71, -0.3, -3.39, -1.25, -2.74, -2.35, -0.43, -0.63, -0.95, -2.96, -1.53, -0.63, -1.23, -2.18, -1.4, -1.31, -0.12, -0.84, -1.11, -0.67, -2.59, -0.64, -1.22, -2.78, 0.22, -1.69, -1.06, 0.1, -0.28, -1.07, -0.72, -2.36, -1.16, -0.73, -2.62, -2.03, -1.13, -0.47, -0.92, -0.99, -2.52, -1.43, -0.55, -1.74, -1.79, -1.24, -1.13, -1.75, -2.91, -0.45, -2.03, -1.69, -0.93, -1.13, -0.53, -2.06, -0.93, -1.01, -2.02, -1.72, -2.32, -0.25, -0.26], "report": "Means over 128 cells, each ± its standard error. Of its oxygens, 55% also bind Si and 52% Hf. Its depths have a standard deviation of 2.3 Å.\nLa: effective coordination number 5.2, with La–O bonds of 2.41 Å. Of its oxygens, 42% also bind Si and 61% Hf. Its depths have a standard deviation of 2.2 Å.\nAgainst the stack with no layer, Si–O–Si bridges change by −1.5 ± 0.2 a cell, and oxygens on just one Si by +3.1 ± 0.3. Against the blank, whose HfO₂ itself opens about two bridges, they change by +0.5 ± 0.2 and −1.0 ± 0.3.\nThickness added to the stack with no layer: +3.08 ± 0.02 Å. The melt was held 3.11 Å taller, by an assumed 42.9 Å³ for each added cation with its oxygen, so this thickness mostly repeats an input.\nGap of the whole slab: 4.74 ± 0.05 eV, against 5.09 in the blank. It is r²SCAN's mean of 3.75 eV, plus the 0.99 eV that HSE06 adds in 4 of the cells.\nIn r²SCAN the highest filled state lies 93% on O, with 25% in the two unmelted outer layers. In r²SCAN the lowest empty state lies 56% on O, 19% on Hf, 12% on Si, 9% on Ba, with 46% in the two unmelted outer layers. A state's shares are as our DFT code divides it among the atoms, and another division would give other shares.\nEnergy to take in a cation from BaO (space group 225, relaxed in r²SCAN in VASP) and La₂O₃ (space group 164, relaxed in r²SCAN in VASP): −1.21 ± 0.03 eV. It includes what the fast quench leaves in the glass.\nr²SCAN's root mean square force on the melted atoms was 0.29 eV/Å before it relaxed them. The largest force left in a cell has a median of 0.10 eV/Å, and is at most 2.16.", "run_times": ["melt and quench of 2 cells with the learned potential PET-MAD, 64 runs (161 atoms): 2,527 to 5,559 s each on 4 vCPUs (AMD EPYC, Intel Xeon).", "r²SCAN relaxation in our DFT code, 128 runs (161 atoms): 138 to 1,475 s each on 16 vCPUs (AMD EPYC, Intel Xeon).", "HSE06 single point in our DFT code, 4 runs (161 atoms): 414 to 770 s each on 16 vCPUs (AMD EPYC, Intel Xeon)."]}